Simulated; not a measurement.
{"step": "MoO* → Mo* + O*", "face": "Mo(110)", "about": "Part of a network of reactions for the thermal atomic layer deposition of Mo on itself. The slab was cut from the crystal at rev-vdW-DF2's lattice (a = 3.149 Å), and is 6.7 Å thick, with its lowest 50% of atoms held. In rev-vdW-DF2's tests of this slab with Cl, CO and an adatom, a finer k-mesh than the energies' moved an energy of adsorption by up to 0.03 eV (1.5%), a wider cell (where the site was the same) by 0.02 eV (0.8%), and more held layers by 0.02 eV (0.9%), where the percentages are of those energies' mean size. ", "method": "Plane-wave PAW DFT in our DFT code. rev-vdW-DF2 made the structures and vibrations, from starts that learned potentials proposed, and r²SCAN+rVV10, optB88-vdW and RPBE are single points on those structures. optB88-vdW is close kin to rev-vdW-DF2, so their agreement shows little, and RPBE has no dispersion, so it binds large fragments too weakly. A star marks what is adsorbed. Each fragment is alone in its cell on a clean face, where a film that grows is crowded and rough. Energies are electronic, with no zero-point energy unless they say so. The slab is Mo64, with its lowest 32 atoms held, in a cell of 1.12 nm² by 22.5 Å, with a dipole correction. Its k-mesh is 2×2 shifted for structures and 3×3 for energies, which are extrapolated from a Gaussian smearing of 0.2 eV. Each energy had a search for lower electronic states. rev-vdW-DF2's also tested for a magnet, and the other methods have spin only where it found one. Wavenumbers are with the slab held still, so by the reduced mass the stretch of a bond to one of its atoms is too low, by up to about half where that atom is much the lighter. Reactants and products are each at their lowest found, and apart, from runs that aren't among those timed here. Atoms count as bonded within 1.22 times the sum of their covalent radii plus 0.1 Å, and hollows of different stacking aren't told apart.", "search": "The learned potential PET-MAD began 18 scans and 40 guesses with the bonds half made, and refined the lowest, which it also tried at 24 other places. Another learned potential climbed from 32 copies of the lowest tops. DFT tried 2 of the lowest paths, and a lower one may exist. Moves between sites and conformers are taken to be faster than the step. One calculator jumped between all these structures, which is the likely cause of any warning on its trajectory's energy.", "known_errors": ["Against 15 barriers of small molecules on Ru, Rh, Ir and NiAl, derived from measurements (three are those of functionals that match molecular beams, one of them RPBE), the mean absolute error was 0.41 eV (46% of the mean size) in rev-vdW-DF2, 0.50 (55%) in r²SCAN+rVV10, 0.35 (39%) in optB88-vdW and 0.16 (18%) in RPBE. On average rev-vdW-DF2 put the 7 from the gas 0.56 eV (77%) too low, the 5 splittings on the surface 0.29 eV (31%) too low and the 3 recombinations 0.28 eV (22%) too high. In rev-vdW-DF2, 29 differences between them of over 0.2 eV (0.87 on average) were 58% off, and 86% had the right sign. So rev-vdW-DF2 missed our pass mark (0.2 eV and 25%, with differences under 50% off and 85% right in sign). RPBE met it. Trends between faces are barely tested. No measured case had a halogen, a precursor or a large ligand, or was on Mo or a silicide.", "In all 26 whole reactions that were checked against tabulated enthalpies (of metal halides, carbonyls and RuO₄), all four methods put the way from the gaseous precursor to the film too far uphill, by a mean 1.6 to 1.9 eV a molecule (47% to 57% of the mean size). Their spread doesn't show this error, and how it's shared among the steps is unknown.", "A random 162 steps were searched again on PET-MAD alone, about three times as hard and from another seed. In rev-vdW-DF2 its top was over 0.1 eV lower (about 14% of a typical barrier) in 24, and that much higher in 11. Only 10 of the lower ones were converged saddles that lead to the products, and those were at most 0.5 eV lower.", "As a test of the program alone, VASP made r²SCAN+rVV10 single points on the same structures for 1099 steps of smaller fragments without spin. Its barriers differed from our DFT code's by a mean 0.004 eV (0.6% of their mean size), and by at most 0.03."], "outcome": "The top is a saddle that was converged on DFT's forces, with a negative curvature along its mode. DFT relaxations from its two sides gave the structures before and after it. Those could stop at 0.05 eV/Å, so either may be a shelf and no true minimum.", "top_above_the_reactants_eV": {"rev-vdW-DF2": 0.19, "r²SCAN+rVV10": 0.21, "optB88-vdW": 0.16, "RPBE": 0.13, "range": "0.08 eV, 46% of their mean size (0.05 eV without RPBE)"}, "reaction_energy_eV": {"rev-vdW-DF2": -0.46, "r²SCAN+rVV10": -0.45, "optB88-vdW": -0.48, "RPBE": -0.53, "range": "0.08 eV, 17% of their mean size (0.03 eV without RPBE)", "signs": "agree"}, "rates": {"about": "By transition-state theory, at kT/h over the highest in free energy of the top and the two sides, with no tunnelling, diffusion or count of equivalent paths. Where two fragments meet, a constant is per site, and is to be multiplied by both coverages. The adsorbate's atoms vibrate harmonically on a rigid slab, with imaginary modes and those under 50 cm⁻¹ raised to that, which understates the entropy of what is loosely bound.", "°C": [200, 300, 400], "forward": {"rev-vdW-DF2_zero_point_change_to_the_top_eV": 0.0, "rev-vdW-DF2_prefactor_over_the_top_at_300_°C_per_s": "2.2e+12", "log10_rate_constant_per_s": {"rev-vdW-DF2": [10.4, 10.7, 11.0], "r²SCAN+rVV10": [10.1, 10.5, 10.8], "optB88-vdW": [10.7, 11.0, 11.2], "RPBE": [11.0, 11.2, 11.4], "range": [0.9, 0.7, 0.6], "range_without_RPBE": [0.6, 0.5, 0.4]}}, "backward": {"rev-vdW-DF2_zero_point_change_to_the_top_eV": -0.01, "rev-vdW-DF2_prefactor_over_the_top_at_300_°C_per_s": "1.8e+12", "log10_rate_constant_per_s": {"rev-vdW-DF2": [5.4, 6.6, 7.4], "r²SCAN+rVV10": [5.3, 6.5, 7.4], "optB88-vdW": [5.5, 6.7, 7.5], "RPBE": [5.3, 6.5, 7.4], "range": [0.2, 0.2, 0.1], "range_without_RPBE": [0.2, 0.2, 0.1]}}}, "in_rev-vdW-DF2": {"apart": {"MoO*": "Mo to 4 Mo; O to 3 Mo", "Mo*": "Mo to 4 Mo", "O*": "O to 3 Mo"}, "along_the_path": {"before": {"eV_against_the_top_on_the_structures_mesh": -0.19, "parting_Mo1–O2_Å": 2.17, "bonded": "Mo to 4 Mo; O to 3 Mo"}, "top": {"eV_against_the_top_on_the_structures_mesh": 0.0, "parting_Mo1–O2_Å": 3.46, "bonded": "Mo to 4 Mo; O to 3 Mo"}, "after": {"eV_against_the_top_on_the_structures_mesh": -0.68, "parting_Mo1–O2_Å": 4.95, "bonded": "Mo to 4 Mo; O to 3 Mo"}}, "at_the_top": {"bonds_to_the_slab_Å": {"Mo1–Mo(s)": [2.35, 2.35, 2.83, 3.28], "O2–Mo(s)": [2.01, 2.05, 2.1]}, "bader_charge_e": -1.12, "bader_charges_e": {"Mo1": -0.03, "O2": -1.09}, "work_function_eV": {"clean": 4.84, "with_it": 4.5}, "d_band_centre_of_the_bonded_atoms_when_clean_eV": -0.21, "largest_move_of_a_slab_atom_Å": 0.18, "wavenumbers_cm-1": "36i 121 233 294 379 473", "structure_Å": "Mo1 0.00 0.00 1.83; O2 -3.41 -0.23 1.26; Mo(s) -1.92 -1.20 0.13; Mo(s) 0.73 -1.29 0.02; Mo(s) -0.26 1.46 0.00; Mo(s) 2.44 1.33 0.09; Mo(s) -3.00 1.41 0.11; Mo(s) -4.76 -1.17 0.11"}}, "run_times": ["a search for a fragment's poses with the learned potential PET-MAD (66 atoms): 98 s on 16 vCPUs (AMD EPYC).", "a search for a step's saddles with the learned potential PET-MAD (66 atoms): 265 s on 16 vCPUs (AMD EPYC).", "rev-vdW-DF2 search for a saddle and its ends in our DFT code, with the learned potential PET-MAD choosing the steps, 2 runs (66 atoms): 388 to 399 s each on 16 vCPUs (AMD EPYC).", "rev-vdW-DF2 relaxation of a slab in our DFT code (64 atoms): 29 s on 16 vCPUs (AMD EPYC).", "rev-vdW-DF2 single point on a slab in our DFT code, with a search for lower electronic states, 3 runs (64 to 66 atoms): 19 to 242 s each on 16 vCPUs (AMD EPYC).", "r²SCAN+rVV10 single point on a slab in our DFT code, with a search for lower electronic states, 2 runs (64 to 66 atoms): 106 to 123 s each on 16 vCPUs (AMD EPYC).", "optB88-vdW single point on a slab in our DFT code, with a search for lower electronic states, 2 runs (64 to 66 atoms): 35 to 37 s each on 16 vCPUs (AMD EPYC).", "RPBE single point on a slab in our DFT code, with a search for lower electronic states, 2 runs (64 to 66 atoms): 32 to 36 s each on 16 vCPUs (AMD EPYC).", "searches for saddles and their ends with a learned potential, and not DFT (66 atoms): 20 s on one shared H100.", "rev-vdW-DF2 force constants of an adsorbate by finite differences in our DFT code (66 atoms): 108 s on 16 vCPUs (AMD EPYC)."]}